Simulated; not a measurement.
{"formula": "K2CuNbS4", "space_group": "Fddd", "property": "relaxed structure and ground state", "method": {"name": "RPBE", "program": "dft", "in_general": "The crystal is relaxed with density functional theory in a plane-wave PAW code, using RPBE, a GGA functional, with spin. DFT starts from a learned potential's guess (PET-MAD or PET-OMat) where that lies near the starting structure, and from the starting structure too where the guess goes far. A few collinear magnetic orders are tried wherever a moment survives, and the relaxation keeps the starting symmetry unless such an order lowers it. All this is at 0 K, for perfectly ordered crystals, without zero-point energy, spin–orbit coupling, a Hubbard U or long-range dispersion forces."}, "structure": {"origin_choice": 2, "cell": {"a": 5.648, "b": 13.903, "c": 24.495}, "sites": [["K", "16g", 0.125, 0.125, 0.4479], ["Cu", "8a", 0.125, 0.125, 0.125], ["Nb", "8b", 0.125, 0.125, 0.625], ["S", "32h", 0.1155, 0.2791, 0.9283]], "relaxed_in": "RPBE", "starting_structure": "a measured one from the Crystallography Open Database", "before_relaxation": {"space_group": "Fddd", "origin_choice": 2, "cell": {"a": 5.585, "b": 13.132, "c": 23.126}, "sites": [["K", "16g", 0.125, 0.125, 0.4465], ["Cu", "8a", 0.125, 0.125, 0.125], ["Nb", "8b", 0.125, 0.125, 0.625], ["S", "32h", 0.1139, 0.274, 0.931]]}}, "values": {"volume_Å3_per_atom": 30.05, "density_g_per_cm3": 2.51, "formation_energy_eV_per_atom": -1.062, "band_gap_eV": 2.0, "least_direct_gap_eV": 2.16, "magnetic_order": "none"}, "measured": ["Measured at an unlisted temperature: a = 5.585 Å, b = 13.132 Å and c = 23.126 Å (Zeitschrift für Kristallographie 211, 931, 1996; COD 8103944). The relaxed volume is 13.4% larger. In the measured cell, the relaxed fractional coordinates put every atom within 0.10 Å of its measured place."], "notes_on_the_results": {"notes": ["Relaxed K₂CuNbS₄: space group Fddd, 16 atoms in the primitive cell, 30.05 Å³ per atom, 2.51 g/cm³", "Neighbours: K has 8 S at 3.53 to 3.76 Å. Cu has 4 S at 2.37 Å and 2 Nb at 2.82 Å [CuS₄ tetrahedron, angles 104 to 113°]. Nb has 4 S at 2.31 Å and 2 Cu at 2.82 Å [NbS₄ tetrahedron]. S has 1 Nb at 2.31 Å, 1 Cu at 2.37 Å (Nb–S–Cu 74°) and 4 K at 3.53 to 3.76 Å.", "Formation energy: −1.062 eV per atom, from bcc K (space group Im-3m), fcc Cu (space group Fm-3m), bcc Nb (space group Im-3m) and orthorhombic S₈ (space group Fddd).", "Magnetism: no moments survive from a start with parallel spins.", "Band gap (RPBE): 2.00 eV, indirect, from a point near k = (0.48, 0, 0) to Γ. The least direct gap is 2.16 eV, at a point near k = (0.47, 0, 0). Here k is in the reciprocal axes of the conventional cell."]}, "run_times": {"this_calculation": ["RPBE single point (16 atoms, 20 k-points, spin-polarised): 25 s on 4 vCPUs (Intel Xeon).", "RPBE relaxation, 2 runs (16 atoms, 20 k-points): 10 s (6 steps) and 28 s (5 steps) on 4 vCPUs.", "RPBE relaxation (16 atoms, 80 k-points, 2 steps): 5 s on 16 vCPUs (AMD EPYC).", "RPBE single point with band energies (16 atoms, 20 k-points, bands at 64 k-points): 6 s on 16 vCPUs (AMD EPYC).", "RPBE single point with band energies (16 atoms, 20 k-points, bands at 14 k-points): 8 s on 4 vCPUs (AMD EPYC).", "Together these used 7.7 vCPU-minutes."]}}